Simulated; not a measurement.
{"formula": "SrPa2S6", "space_group": "P-31m", "property": "spin–orbit splittings at the band edges", "method": {"name": "r²SCAN with spin–orbit coupling", "program": "dft", "known_error": "In our tests on 11 semiconductors with no atom heavier than tellurium, r²SCAN's split-off energies were typically 5% under the measured ones (in Carrier and Wei, arXiv:cond-mat/0403409), while its gaps are usually too narrow, and its spin splittings have had only one test against measurement (Sakano et al., arXiv:1205.3005)."}, "notes": ["The bands, and so the gap, were made self-consistent with spin–orbit coupling, with no atom moved.", "The crystal has an inversion, which with time reversal keeps every level twofold, so no band's spins are split.", "Coordinates of k are in the reciprocal axes of the conventional cell.", "The remaining notes are on the crystal's structure and ground state.", "Few compounds of Pa have been made, so a missing competing phase is likelier than usual.", "The gap in r²SCAN+rVV10 is typically 20 to 30% too narrow, by our tests.", "With spin–orbit coupling a gap in r²SCAN+rVV10 is usually too narrow, so it needn't be nearer the real one than the gap without."], "values": {"r²SCAN_gap_without_the_coupling_eV": 2.11, "r²SCAN_gap_with_the_coupling_eV": 1.92, "valence_top_at": "A", "conduction_bottom_at": "near k = (0.08, 0.08, 0.5)", "valence_spin_splitting_meV": 0, "valence_spin_splitting_coefficient_α_eV_Å": 0, "conduction_spin_splitting_meV": 0, "conduction_spin_splitting_coefficient_α_eV_Å": 0}, "structure": {"cell": {"a": 6.957, "c": 6.093}, "sites": [["Sr", "1a", 0, 0, 0], ["Pa", "2d", "1/3", "2/3", 0.5], ["S", "6k", 0.3682, 0, 0.2633]], "relaxed_in": "r²SCAN+rVV10", "starting_structure": "a calculated one from the Alexandria database"}, "ground_state": {"method": "r²SCAN+rVV10", "program": "dft", "energy_above_hull_meV_per_atom": 17, "magnetic_order": "none"}, "notes_on_the_results": {"notes": ["Without the coupling, neither edge is a threefold level that lies clear of the other bands, so no split-off energy is given."]}, "run_times": {"this_property": ["r²SCAN single point, 2 runs (9 atoms): 8 s (4×4×4 k-mesh) and 10 s (150 k-points) on 4 vCPUs (AMD EPYC).", "r²SCAN single point with band energies, 3 runs (9 atoms, 4×4×4 k-mesh): from 11 s (bands at 21 k-points) to 14 s (bands at 48 k-points) on 4 vCPUs (AMD EPYC), summing to 38 s.", "r²SCAN+SOC single point with band energies (9 atoms, 4×4×4 k-mesh, with a search for the band edges over many further k-points): 6 s on 16 vCPUs (AMD EPYC).", "Together these used 5.3 vCPU-minutes."]}}